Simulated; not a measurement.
{"formula": "Y12Ni5Ga", "space_group": "Immm", "property": "electric field gradients and quadrupole couplings", "method": {"name": "r²SCAN", "program": "our DFT code", "known_error": "In our tests on 74 crystals, 83 quadrupole couplings of various elements lay typically 10% from the measured ones, and within 25% four times in five, though small ones can be far off."}, "notes": ["The gradients are for atoms at rest. Vzz is the tensor's principal value of largest size. A coupling is the size of eQVzz/h, for the isotope's tabulated quadrupole moment Q (Stone, IAEA, INDC(NDS)-0833, 2021). A site's number counts its element's sites in the structure's order."], "caution": "Some of these results are doubtful; see the notes after them.", "structure": {"cell": {"a": 9.332, "b": 9.605, "c": 9.8}, "sites": [["Y", "8l", 0, 0.1901, 0.215], ["Y", "8m", 0.3033, 0, 0.326], ["Y", "8n", 0.2945, 0.1815, 0], ["Ni", "2a", 0, 0, 0], ["Ni", "4g", 0, 0.363, 0], ["Ni", "4j", 0.5, 0, 0.1238], ["Ga", "2c", 0.5, 0.5, 0]], "relaxed_in": "r²SCAN", "starting_structure": "a calculated one from the Alexandria database"}, "values": {"sites": {"Y1": {"Vzz_1e21_V_per_m2": 3.9, "asymmetry": 0.29}, "Y2": {"Vzz_1e21_V_per_m2": 1.34, "asymmetry": 0.28}, "Y3": {"Vzz_1e21_V_per_m2": -6.5, "asymmetry": 0.05}, "Ni1": {"Vzz_1e21_V_per_m2": -5.35, "asymmetry": 0.3, "isotope": "61Ni", "quadrupole_coupling_size_MHz": 21.0, "highest_NQR_line_MHz": 10.6}, "Ni2": {"Vzz_1e21_V_per_m2": 8.29, "asymmetry": 0.68, "isotope": "61Ni", "quadrupole_coupling_size_MHz": 32.5, "highest_NQR_line_MHz": 17.4}, "Ni3": {"Vzz_1e21_V_per_m2": 6.27, "asymmetry": 0.96, "isotope": "61Ni", "quadrupole_coupling_size_MHz": 24.6, "highest_NQR_line_MHz": 14.0}, "Ga": {"Vzz_1e21_V_per_m2": 2.46, "asymmetry": 0.05, "Vzz_axis": "along b", "isotope": "69Ga", "quadrupole_coupling_size_MHz": 10.2, "highest_NQR_line_MHz": 5.09}}}, "ground_state": {"method": "r²SCAN", "program": "our DFT code", "energy_above_hull_meV_per_atom": 6, "magnetic_order": "none"}, "notes_on_the_results": {"notes": ["By Löwdin's projections, Ga's p orbital along the axis of Vzz holds 0.94 electrons, and the two across it 0.94 each on average. These counts move charge from anions to cations, so they compare only between sites with like neighbours, and to about 0.03 electron. In our tests an imbalance of under 0.2 electron followed the gradient poorly.", "The gradient at Ni1, Ni2 and Ni3 is less sure than the known error says. In our repeats of gradients over 0.3 × 10²¹ V/m² that passed our other checks, our DFT code's and VASP's sizes differed by over a quarter at 17 of 48 sites of Ni and 12 of 44 of Ir, against 4% of all others.", "At Y1, Y2, Y3, Ni1, Ni2 and Ni3, a coarser mesh of k-points may change the gradient by up to a quarter, or by 0.04 × 10²¹ V/m² where it is small.", "Where the asymmetry is near 1, Vzz's sign and axis say little."]}, "run_times": {"this_property": ["Our DFT code, r²SCAN single point with electric field gradients, 2 runs (18 atoms): 20 s (6×6×6 k-mesh) and 50 s (500 k-points) on 16 vCPUs (AMD EPYC).", "Our DFT code, r²SCAN single point (18 atoms, 6×6×6 k-mesh): 28 s on 16 vCPUs (AMD EPYC).", "Together these used 26 vCPU-minutes."]}}